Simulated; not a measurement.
{"formula": "IrF3", "space_group": "Fd-3m", "property": "band gap under pressure", "method": {"name": "r²SCAN, from cells of slightly less and more volume with the shape and atoms relaxed, at 0 K", "program": "dft", "known_error": "In our tests of r²SCAN on nine mostly stiff crystals without moments, the gap's dE/d ln V was on average 1.0 eV from the measured one and its dE/dP 7 meV per GPa, though a soft crystal's error per GPa can be many times that."}, "notes": ["The slopes leave out spin–orbit coupling, which can change them.", "The remaining notes are on the crystal's structure and ground state.", "In our tests on compounds of Rh, Ir, Pd, Pt or Au with oxygen or a halogen, the gap in r²SCAN was typically 30 to 50% narrower than HSE06's, which may itself be too wide.", "With spin–orbit coupling a gap in r²SCAN is usually too narrow, so it needn't be nearer the real one than the gap without."], "values": {"gap_slope_with_pressure_meV_per_GPa": 135, "gap_slope_with_log_volume_eV": -5.25, "least_direct_gap_slope_with_log_volume_eV": -5.4, "hydrostatic_bulk_modulus_GPa": 38.9}, "structure": {"origin_choice": 2, "cell": {"a": 10.303}, "sites": [["Ir", "16c", 0, 0, 0], ["F", "48f", 0.3316, 0.125, 0.125]], "relaxed_in": "r²SCAN", "starting_structure": "a calculated one from the Open Quantum Materials Database"}, "ground_state": {"method": "r²SCAN", "program": "dft", "energy_above_hull_meV_per_atom": 26, "band_gap_eV": 1.89, "band_gap_with_spin_orbit_eV": 1.57, "magnetic_order": "none"}, "notes_on_the_results": {"notes": ["With 2% less and more volume (steps of 0.02 in ln V), and the shape and atoms relaxed, the pressure changes by +0.78 and −0.78 GPa, which is a bulk modulus of 38.9 GPa.", "The r²SCAN gap changes by +105 meV when squeezed and by −105 meV when stretched, so dE/d ln V is −5.25 eV and dE/dP is 134.9 meV per GPa.", "The least direct gap changes by +108 meV when squeezed and by −108 meV when stretched, so its dE/d ln V is −5.40 eV and its dE/dP is 138.7 meV per GPa.", "The remaining notes are on the crystal's structure and ground state.", "The crystal lies 26 meV per atom above another structure of this formula, a measured one (COD 2310601) in space group R-3c."]}, "run_times": {"this_property": ["r²SCAN relaxation in a fixed cell, 2 runs (16 atoms, 5×5×5 k-mesh): 6 s (2 steps) and 7 s (4 steps) on 16 vCPUs (AMD EPYC).", "r²SCAN relaxation in a fixed cell (16 atoms, 5×5×5 k-mesh, 4 steps): 17 s on 4 vCPUs (AMD EPYC).", "r²SCAN single point with band energies, 3 runs (16 atoms, bands at 9 k-points): from 7 s (3×3×3 k-mesh) to 8 s (4×4×4 k-mesh) on 4 vCPUs (AMD EPYC), summing to 23 s.", "Together these used 6.1 vCPU-minutes."]}}